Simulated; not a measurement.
{"material": "P4/mmm TaRu(101) on Fm-3m LaSe(100)", "family": "joints between two conductors", "design": {"substrate": "LaSe", "film": "TaRu", "fit": 1}, "method": "One abrupt interface between two stoichiometric slabs in vacuum, at 0 K, with the film strained to the substrate. Indices are on the axes of each space group's standard setting. Each crystal was relaxed beforehand in r²SCAN+rVV10 in VASP. The learned potential PET-MAD ranked its faces and endings, and with D3 chose the arrangement, and but for magnetic metals and some other magnets set the film's thinning and inner displacements and each slab's far face, which DFT holds as they are. r²SCAN+rVV10 in our DFT code (PAW, 480 eV, dipole correction) relaxed up to 6 Å on each side of the interface, and the same atoms of each slab alone, for up to three pairs of endings. The values are those of the pair with the highest work of separation less the cost of its two cuts, which is the potential's less what the bare slabs gain in DFT.", "check_against_measurements": {"summary": "The works were compared with published values for 30 pairs. The 6 pairs of solid elements, whose values rest on estimated surface energies, were 0.27 J/m² off (root mean square), but the 24 of a metal on a carbide, nitride or boride, mostly measured as liquid drops and then raised by 28% (the median by which the solid metals' calculated surface energies exceed their liquids' measured surface tensions), were 1.3 J/m² too high on average, and their differences hardly beat predicting none (1.15 against 1.26 J/m²). The work functions of 41 faces, nearly all of elements, were 0.31 eV off, and 0.11 eV too low on average. Works between other compounds, and the distance, are unchecked. About a fifth of the library was added after this comparison: most of its magnets, ordered alloys and semimetals, every crystal of over 24 atoms, and those with Pr, Nd or a noble gas.", "properties": {"work of separation": {"bar": "missed, with an error in a change of 1.18 J/m², against a bar of 0.45 and 1.44 for predicting no change", "least_change_taken_as_resolved": "1.45 J/m²"}, "contact potential": {"bar": "missed, with an error in a change of 0.41 eV, against a bar of 0.30 and 0.82 for predicting no change", "least_change_taken_as_resolved": "0.45 eV"}}}, "warnings": ["Nothing tests how far the two crystals would react in time, or whether this interface could be grown. Other faces, endings or oxygen contents can give very different values."], "substrate": {"formula": "LaSe", "space_group": "Fm-3m", "lattice_lengths_A": [6.083, 6.083, 6.083], "face": "(100)", "cells_in_the_ending": 1, "outer_planes_before_relaxing": "LaSe, LaSe at 3.0 Å", "on_the_relaxed_bare_face": "each element's outermost atom lies at a depth of 0.0 Å for Se and 0.3 Å for La", "bare_work_function_eV": 2.27}, "film": {"formula": "TaRu", "space_group": "P4/mmm", "lattice_lengths_A": [3.042, 3.042, 3.378], "face": "(101)", "cells_in_the_ending": 1, "outer_planes_before_relaxing": "TaRu, TaRu at 2.3 Å", "on_the_relaxed_bare_face": "each element's outermost atom lies at a depth of 0.0 Å for Ta and 0.2 Å for Ru", "note": "The lattice lengths are the unstrained crystal's, and the bare levels the strained film's.", "bare_work_function_eV": 4.68}, "fit": "4 cells of TaRu(101) on 3 of LaSe(100), with [010] along [001], in 55.5 Å² and 72 atoms; the film is strained by +0.4% and +0.0% in the plane and −0.1% along its normal", "values": {"work_of_separation_J_per_m2": 1.96, "shortest_distance_across_A": 2.74, "contact_potential_eV": 2.4}, "standard_errors": {}, "definitions": {"work_of_separation_J_per_m2": "The energy to part the interface into two relaxed slabs, with the film still strained.", "shortest_distance_across_A": "The shortest distance between an atom of the substrate and one of the film.", "contact_potential_eV": "The film's work function less the substrate's, on the bare faces that join."}, "search": ["the learned potential PET-MAD, with D3's dispersion, relaxed 32 placings, and has a work of separation of 2.08 J/m² for this one", "LaSe ends, before relaxing and in one cell of its face, in LaSe, LaSe at 3.0 Å", "TaRu ends, before relaxing and in one cell of its face, in TaRu, TaRu at 2.3 Å"], "other_endings": [], "bonding": "shortest distance across 2.74 Å (Ta–Se, the film's atom first); contacts within 1.17 times their covalent radii and 0.7 Å of both atoms' shortest: Ta–Se 5.4 per nm² at 2.74–3.17 Å, Ta–La 5.4 per nm² at 2.93–3.19 Å, Ru–La 7.2 per nm² at 3.25–3.27 Å", "structure": {"cell_A": [[4.302, 4.302, 0.0], [-8.603, 4.302, 0.0], [0.0, 0.0, 38.4]], "symbols": "La Se La Se La Se La Se La Se La Se La Se La Se La Se La Se La Se La Se Ta Ru Ta Ru Ta Ru Ta Ru Ta Ru Ta Ru Ta Ru Ta Ru Ta Ru Ta Ru Ta Ru Ta Ru Ta Ru Ta Ru Ta Ru Ta Ru Ta Ru Ta Ru Ta Ru Ta Ru Ta Ru Ta Ru Ta Ru Ta Ru", "substrate_atoms": 24, "positions_from_the_learned_potential_A": [[-2.15, 6.46, 7.78], [-4.3, 4.31, 7.49], [-4.3, 4.3, 10.64], [-2.15, 6.46, 10.69], [-2.16, 6.46, 13.66], [-4.3, 4.3, 13.74], [-4.22, 4.22, 16.93], [-2.23, 6.52, 16.67], [2.15, 2.16, 7.78], [-0.0, 0.01, 7.49], [-0.0, 0.0, 10.64], [2.15, 2.15, 10.69], [-6.44, 6.44, 13.67], [-0.0, 0.0, 13.74], [-0.07, 0.07, 16.93], [-6.37, 6.37, 16.68], [-2.15, 2.16, 7.78], [-0.0, 4.31, 7.49], [-0.0, 4.3, 10.64], [-2.15, 2.15, 10.69], [-2.15, 2.15, 13.64], [0.0, 4.3, 13.78], [0.0, 4.3, 16.95], [-2.14, 2.15, 16.63], [-0.05, 0.07, 30.91], [1.56, 4.89, 30.7], [-1.67, 1.68, 28.66], [3.18, 3.28, 28.65], [-0.1, 0.1, 26.39], [1.52, 4.94, 26.39], [-1.77, 1.78, 24.08], [3.09, 3.36, 24.25], [-0.5, 0.5, 21.84], [1.1, 5.42, 21.83], [-2.14, 2.15, 19.32], [2.69, 3.8, 19.77], [-1.13, 5.44, 30.91], [-3.82, 5.97, 30.7], [-2.74, 7.05, 28.66], [-2.2, 4.36, 28.65], [-1.17, 5.48, 26.39], [-3.86, 6.01, 26.39], [-2.86, 7.17, 24.05], [-2.3, 4.43, 24.27], [-1.59, 5.9, 21.94], [-4.31, 6.47, 21.72], [-3.06, 7.37, 19.47], [-2.71, 4.82, 19.77], [2.1, 2.22, 30.91], [-0.59, 2.74, 30.7], [0.48, 3.83, 28.66], [1.02, 1.13, 28.65], [2.05, 2.25, 26.39], [-0.63, 2.79, 26.39], [0.37, 3.94, 24.06], [0.94, 1.21, 24.25], [1.68, 2.63, 21.93], [-1.12, 3.2, 21.83], [0.01, 4.3, 19.84], [0.5, 1.61, 19.77], [-3.28, 3.29, 30.91], [-5.97, 3.82, 30.7], [-4.9, 4.9, 28.66], [-4.35, 2.21, 28.65], [-3.32, 3.33, 26.39], [-6.01, 3.86, 26.39], [-5.01, 5.01, 24.05], [-4.44, 2.29, 24.27], [-3.74, 3.75, 21.85], [-6.47, 4.31, 21.72], [-5.52, 5.52, 19.46], [-4.81, 2.71, 19.77]], "relaxed_positions_A": [[-2.15, 6.46, 7.78], [-4.3, 4.31, 7.49], [-4.3, 4.3, 10.64], [-2.15, 6.46, 10.69], [-2.15, 6.45, 13.68], [-4.3, 4.3, 13.75], [-4.22, 4.22, 16.92], [-2.22, 6.52, 16.66], [2.15, 2.16, 7.78], [-0.0, 0.01, 7.49], [-0.0, 0.0, 10.64], [2.15, 2.15, 10.69], [-6.44, 6.44, 13.69], [-0.0, -0.01, 13.75], [-0.08, 0.06, 16.94], [-6.37, 6.36, 16.68], [-2.15, 2.16, 7.78], [-0.0, 4.31, 7.49], [-0.0, 4.3, 10.64], [-2.15, 2.15, 10.69], [-2.15, 2.15, 13.65], [0.0, 4.3, 13.81], [0.0, 4.3, 16.92], [-2.14, 2.14, 16.64], [-0.06, 0.09, 30.92], [1.55, 4.91, 30.71], [-1.68, 1.69, 28.68], [3.16, 3.3, 28.66], [-0.11, 0.12, 26.4], [1.5, 4.96, 26.4], [-1.79, 1.79, 24.07], [3.09, 3.37, 24.29], [-0.5, 0.52, 21.88], [1.1, 5.43, 21.81], [-2.14, 2.14, 19.38], [2.7, 3.81, 19.76], [-1.14, 5.46, 30.92], [-3.83, 5.99, 30.71], [-2.76, 7.07, 28.68], [-2.21, 4.38, 28.66], [-1.18, 5.49, 26.4], [-3.87, 6.03, 26.4], [-2.87, 7.17, 24.05], [-2.29, 4.45, 24.3], [-1.59, 5.9, 21.96], [-4.31, 6.47, 21.74], [-3.09, 7.4, 19.57], [-2.71, 4.82, 19.74], [2.09, 2.24, 30.92], [-0.6, 2.76, 30.71], [0.47, 3.84, 28.68], [1.01, 1.15, 28.66], [2.04, 2.27, 26.4], [-0.65, 2.81, 26.4], [0.36, 3.95, 24.07], [0.94, 1.22, 24.29], [1.67, 2.65, 21.96], [-1.12, 3.21, 21.81], [-0.0, 4.31, 19.86], [0.5, 1.62, 19.76], [-3.29, 3.31, 30.92], [-5.98, 3.83, 30.71], [-4.91, 4.92, 28.68], [-4.36, 2.23, 28.66], [-3.34, 3.34, 26.4], [-6.02, 3.88, 26.4], [-5.02, 5.02, 24.05], [-4.44, 2.31, 24.3], [-3.76, 3.77, 21.87], [-6.46, 4.32, 21.74], [-5.5, 5.51, 19.54], [-4.81, 2.73, 19.75]], "largest_force_eV_per_A": 0.02}, "run_times": ["structure search with the learned potential PET-MAD and D3 (72 atoms): 94 s on 16 vCPUs (AMD EPYC).", "r²SCAN+rVV10 relaxation of a slab in our DFT code, 3 runs (24 to 72 atoms): 30 to 535 s each on 16 vCPUs (AMD EPYC, Intel Xeon).", "r²SCAN+rVV10 single point of a slab in our DFT code, 3 runs (24 to 72 atoms): 55 to 343 s each on 16 vCPUs (Intel Xeon)."]}